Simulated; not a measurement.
{"formula": "LaFe2Ge2", "space_group": "I4/mmm", "property": "surface energy and work function", "of": {"face": "(0 0 1)", "terminations": ["La, with Ge at 1.33 Å beneath it as cut", "Ge, with 2 Fe at 1.41 Å beneath it as cut"]}, "method": {"name": "r²SCAN on a slab", "program": "dft", "known_error": "In our r²SCAN tests on four faces of Fe and Ni, work functions were 0.25 to 1.0 eV too low, and Fe's mean surface energy matched measurement; other magnets' are untested."}, "notes": ["The slab was started in the crystal's magnetic order, and no other was tried at the face.", "The surface stress is rough: in our test on one face of a metal, it went from 0.8 to 1.9 N/m with the mesh and the thickness.", "The moments are sizes, for each element's outermost atoms, however deep those lie. Each is within a sphere whose radius is about 0.4 of its atom's shortest bond, so a change in that bond at the face changes the value by that alone.", "The cut breaks 24.0 La–Fe (3.42 Å), 24.0 La–Ge (3.18 Å) and 6.0 Ge–Ge (2.66 Å) bonds per nm², for the two new faces together.", "The slab's two sides differ, so its energy and stress are their means, and any pair of numbers is in the order of the terminations.", "The slab is bare and stoichiometric. A learned potential (PET-OMat) chose its cut and starting positions, from which r²SCAN relaxed it, with its middle held. A reconstruction may have been missed, and no other thickness was tried.", "The remaining notes are on the crystal's structure and ground state.", "r²SCAN puts the magnetic metals Cr, Fe and Co too low in energy beside many of their compounds, so one that has been made can seem unstable, most of all where that element is among its competing phases.", "r²SCAN can give a metal moments that are too large, or that the real one lacks, and can choose the wrong order."], "values": {"mean_surface_energy_J_per_m2": 1.42, "work_function_eV": [2.38, 4.58], "mean_tensile_surface_stress_averaged_over_directions_N_per_m": 0.4, "outer_atoms_move_out_from_slab_middle_A": [{"La": -0.23}, {"Ge": -0.24}], "moment_within_spheres_of_topmost_atoms_μB": [{"Fe": 2.91}, {"Fe": 2.61}], "their_moment_within_spheres_in_the_crystal_μB": [{"Fe": 2.86}, {"Fe": 2.86}]}, "structure": {"cell": {"a": 4.085, "c": 10.976}, "sites": [["La", "2a", 0, 0, 0], ["Fe", "4d", 0, 0.5, 0.25], ["Ge", "4e", 0, 0, 0.3787]], "relaxed_in": "r²SCAN", "starting_structure": "a calculated one from the Materials Project", "slab": {"atoms": 15, "thickness_A": 16.5, "surface_cell": {"a": 4.09, "b": 4.09, "gamma": 90.0}}}, "ground_state": {"method": "r²SCAN", "program": "dft", "energy_above_hull_meV_per_atom": 43, "magnetic_order": "ferromagnetic"}, "notes_on_the_results": {"notes": ["Another cut of this face gives 1.33 J/m²."]}, "run_times": {"this_property": ["The learned potential PET-OMat, first guess at the structure, which DFT may not use (5 atoms): 10 s on 4 vCPUs (AMD EPYC).", "The learned potential PET-OMat, screening and relaxations of candidate slabs, 3 runs (at most 96 atoms): from 25 s (1 face) to 1.8 min (13 faces) on 16 vCPUs (Intel Xeon), summing to 2.7 min.", "r²SCAN relaxation in a fixed cell, 5 runs (spin-polarised, cell with vacuum): from 23 s (15 atoms, 81 k-points, 5 steps) to 2.3 min (30 atoms, 30 k-points, 6 steps) on 16 vCPUs (AMD EPYC), summing to 6.8 min.", "r²SCAN single point, 10 runs (spin-polarised): from 23 s (5 atoms, 3,332 k-points) to 2.1 min (30 atoms, 100 k-points, cell with vacuum) on 16 vCPUs (AMD EPYC), summing to 11 min.", "Together these used 5.4 vCPU-hours.", "These runs were for 5 cuts of its faces together."]}}